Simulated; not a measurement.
{"material": "Fm-3m Al(110) on Pm-3m SrTl(110)", "family": "joints between two conductors", "design": {"substrate": "SrTl", "film": "Al", "fit": 1}, "method": "One abrupt interface between two stoichiometric slabs in vacuum, at 0 K, with the film strained to the substrate. Indices are on the axes of each space group's standard setting. Each crystal was relaxed beforehand in r²SCAN+rVV10 in VASP. The learned potential PET-MAD ranked its faces and endings, and with D3 chose the arrangement, and but for magnetic metals and some other magnets set the film's thinning and inner displacements and each slab's far face, which DFT holds as they are. r²SCAN+rVV10 in our DFT code (PAW, 480 eV, dipole correction) relaxed up to 6 Å on each side of the interface, and the same atoms of each slab alone, for up to three pairs of endings. The values are those of the pair with the highest work of separation less the cost of its two cuts, which is the potential's less what the bare slabs gain in DFT.", "check_against_measurements": {"summary": "The works were compared with published values for 30 pairs. The 6 pairs of solid elements, whose values rest on estimated surface energies, were 0.27 J/m² off (root mean square), but the 24 of a metal on a carbide, nitride or boride, mostly measured as liquid drops and then raised by 28% (the median by which the solid metals' calculated surface energies exceed their liquids' measured surface tensions), were 1.3 J/m² too high on average, and their differences hardly beat predicting none (1.15 against 1.26 J/m²). The work functions of 41 faces, nearly all of elements, were 0.31 eV off, and 0.11 eV too low on average. Works between other compounds, and the distance, are unchecked. About a fifth of the library was added after this comparison: most of its magnets, ordered alloys and semimetals, every crystal of over 24 atoms, and those with Pr, Nd or a noble gas.", "properties": {"work of separation": {"bar": "missed, with an error in a change of 1.18 J/m², against a bar of 0.45 and 1.44 for predicting no change", "least_change_taken_as_resolved": "1.45 J/m²"}, "contact potential": {"bar": "missed, with an error in a change of 0.41 eV, against a bar of 0.30 and 0.82 for predicting no change", "least_change_taken_as_resolved": "0.45 eV"}}}, "warnings": ["Nothing tests how far the two crystals would react in time, or whether this interface could be grown. Other faces, endings or oxygen contents can give very different values."], "substrate": {"formula": "SrTl", "space_group": "Pm-3m", "lattice_lengths_A": [4.033, 4.033, 4.033], "face": "(110)", "cells_in_the_ending": 1, "outer_planes_before_relaxing": "SrTl, SrTl at 2.9 Å", "on_the_relaxed_bare_face": "each element's outermost atom lies at a depth of 0.0 Å for Sr and 0.2 Å for Tl", "bare_work_function_eV": 3.18}, "film": {"formula": "Al", "space_group": "Fm-3m", "lattice_lengths_A": [3.978, 3.978, 3.978], "face": "(110)", "cells_in_the_ending": 1, "outer_planes_before_relaxing": "Al, Al at 1.4 Å, Al at 2.8 Å", "note": "The lattice lengths are the unstrained crystal's, and the bare levels the strained film's.", "bare_work_function_eV": 4.31}, "fit": "4 cells of Al(110) on 2 of SrTl(110), with [1-11] along [1-11], in 46.0 Å² and 56 atoms; the film is strained by +1.4% and +1.4% in the plane and −0.8% along its normal", "values": {"work_of_separation_J_per_m2": 1.77, "shortest_distance_across_A": 2.88, "contact_potential_eV": 1.13}, "standard_errors": {}, "definitions": {"work_of_separation_J_per_m2": "The energy to part the interface into two relaxed slabs, with the film still strained.", "shortest_distance_across_A": "The shortest distance between an atom of the substrate and one of the film.", "contact_potential_eV": "The film's work function less the substrate's, on the bare faces that join."}, "search": ["the learned potential PET-MAD, with D3's dispersion, relaxed 32 placings, and has a work of separation of 1.83 J/m² for this one", "SrTl ends, before relaxing and in one cell of its face, in SrTl, SrTl at 2.9 Å"], "other_endings": [], "bonding": "shortest distance across 2.88 Å (Al–Tl, the film's atom first); contacts within 1.17 times their covalent radii and 0.7 Å of both atoms' shortest: Al–Tl 8.7 per nm² at 2.88 Å, Al–Sr 21.7 per nm² at 3.38–3.63 Å", "structure": {"cell_A": [[4.033, 5.704, 0.0], [-4.033, 5.704, 0.0], [0.0, 0.0, 38.4]], "symbols": "Sr Tl Sr Tl Sr Tl Sr Tl Sr Tl Sr Tl Sr Tl Sr Tl Sr Tl Sr Tl Al Al Al Al Al Al Al Al Al Al Al Al Al Al Al Al Al Al Al Al Al Al Al Al Al Al Al Al Al Al Al Al Al Al Al Al", "substrate_atoms": 20, "positions_from_the_learned_potential_A": [[-0.0, 0.01, 6.73], [2.01, 2.87, 6.94], [-0.0, 2.85, 9.72], [-2.01, 5.71, 9.55], [0.0, 0.0, 12.53], [2.02, 2.85, 12.53], [0.0, 2.84, 15.4], [-2.01, 5.69, 15.31], [-0.01, 0.16, 18.32], [-1.72, 8.56, 18.2], [-0.0, 5.71, 6.73], [-2.02, 2.87, 6.94], [-0.0, 8.56, 9.72], [2.02, 5.71, 9.55], [0.0, 5.7, 12.53], [2.02, 8.56, 12.53], [0.0, 8.55, 15.34], [2.01, 5.7, 15.31], [-0.0, 5.54, 18.31], [1.72, 8.56, 18.2], [2.01, 4.28, 31.67], [-0.0, 8.56, 30.39], [-2.02, 4.29, 28.92], [-0.0, 8.56, 27.57], [2.01, 4.29, 26.14], [-0.0, 8.56, 24.74], [2.01, 4.29, 23.39], [-0.01, 8.56, 21.98], [2.05, 4.29, 20.66], [-2.02, 7.13, 31.67], [-0.0, 5.7, 30.39], [2.01, 7.14, 28.92], [-0.0, 5.71, 27.57], [-2.02, 7.14, 26.14], [-0.0, 5.71, 24.73], [-2.02, 7.13, 23.39], [-0.01, 5.68, 21.91], [-1.98, 7.12, 20.67], [-2.02, 4.28, 31.67], [-0.0, 2.85, 30.39], [2.01, 4.29, 28.92], [-0.0, 2.86, 27.57], [-2.02, 4.29, 26.14], [-0.0, 2.86, 24.73], [-2.02, 4.29, 23.39], [-0.01, 2.85, 21.9], [-2.07, 4.29, 20.66], [2.01, 7.13, 31.67], [4.03, 5.7, 30.39], [-2.02, 7.14, 28.92], [-0.0, 0.01, 27.57], [2.01, 7.14, 26.14], [-0.0, 0.01, 24.73], [2.02, 7.13, 23.39], [-0.01, 0.03, 21.92], [1.97, 7.12, 20.67]], "relaxed_positions_A": [[-0.0, 0.01, 6.73], [2.01, 2.87, 6.94], [-0.0, 2.85, 9.72], [-2.01, 5.71, 9.55], [0.0, 0.0, 12.53], [2.02, 2.85, 12.53], [0.0, 2.85, 15.37], [-2.01, 5.7, 15.29], [-0.0, 0.17, 18.3], [-1.71, 8.56, 18.18], [-0.0, 5.71, 6.73], [-2.02, 2.87, 6.94], [-0.0, 8.56, 9.72], [2.02, 5.71, 9.55], [0.0, 5.7, 12.53], [2.02, 8.56, 12.53], [-0.0, 8.55, 15.33], [2.01, 5.7, 15.29], [-0.0, 5.53, 18.3], [1.71, 8.56, 18.18], [2.01, 4.27, 31.71], [-0.01, 8.55, 30.43], [-2.02, 4.28, 28.96], [-0.01, 8.56, 27.61], [2.01, 4.28, 26.18], [-0.01, 8.56, 24.76], [2.01, 4.28, 23.4], [-0.01, 8.56, 22.0], [2.06, 4.29, 20.66], [-2.02, 7.12, 31.71], [-0.01, 5.7, 30.43], [2.01, 7.13, 28.96], [-0.01, 5.7, 27.61], [-2.02, 7.13, 26.18], [-0.0, 5.7, 24.75], [-2.02, 7.13, 23.4], [-0.01, 5.68, 21.92], [-1.97, 7.13, 20.66], [-2.02, 4.27, 31.71], [-0.01, 2.84, 30.43], [2.01, 4.28, 28.96], [-0.01, 2.85, 27.61], [-2.02, 4.28, 26.18], [-0.01, 2.86, 24.74], [-2.02, 4.28, 23.4], [-0.01, 2.85, 21.93], [-2.07, 4.29, 20.66], [2.01, 7.12, 31.71], [4.03, 5.7, 30.43], [-2.02, 7.13, 28.96], [-0.01, 0.0, 27.61], [2.01, 7.13, 26.18], [-0.01, 0.01, 24.75], [2.01, 7.13, 23.4], [-0.01, 0.03, 21.92], [1.96, 7.13, 20.66]], "largest_force_eV_per_A": 0.017}, "run_times": ["structure search with the learned potential PET-MAD and D3 (56 atoms): 74 s on 16 vCPUs (Intel Xeon).", "r²SCAN+rVV10 relaxation of a slab in our DFT code, 3 runs (20 to 56 atoms): 57 to 151 s each on 16 vCPUs (Intel Xeon).", "r²SCAN+rVV10 single point of a slab in our DFT code, 3 runs (20 to 56 atoms): 25 to 124 s each on 16 vCPUs (Intel Xeon)."]}